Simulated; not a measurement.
{"formula": "SrLaSn6", "space_group": "R-3m", "property": "Bader charges", "method": {"name": "r²SCAN, with Bader's analysis of the density", "program": "our DFT code", "known_error": "In our tests on over 100 crystals, our DFT code's and VASP's mean charges of an element differed by 0.01 e in the median, and by about 0.3 e at most, in perchlorates, where our DFT code's match a calculation with all the electrons."}, "notes": ["A Bader charge is not an oxidation state: in a salt it's usually smaller, and in an alloy it also counts how the atoms share the space.", "Our own script averages the atoms' charges, and gives any maximum of the density on a bond between two like atoms of a non-metal or metalloid to those atoms.", "Electrons between the atoms, as in an electride, count as an atom's unless the density has a maximum there.", "The values leave out spin–orbit coupling.", "The remaining notes are on the crystal's structure and ground state.", "r²SCAN puts grey tin, the reference for Sn, about 0.1 eV per atom too far below white tin, the metal (against the real difference in Mehl et al., arXiv:2010.07168). So a metal's formation energy can be about 0.1 eV too high for each Sn atom, as our fit to measured intermetallics also finds, with a wide scatter. That changes its energy above the hull only where elemental Sn is a competing phase."], "caution": "The crystal's structure or ground state is in some doubt; see the notes after the results.", "structure": {"cell": {"a": 6.902, "c": 33.135}, "sites": [["Sr", "6c", 0, 0, 0.2091], ["La", "6c", 0, 0, 0.372], ["Sn", "18h", 0.1474, 0.8526, 0.9581], ["Sn", "18h", 0.1595, 0.8405, 0.5416]], "relaxed_in": "r²SCAN", "starting_structure": "a calculated one, made by putting other elements into a structure from the Materials Project or the Crystallography Open Database and relaxing it with the learned potential PET-OMat"}, "values": {"mean_charges_e": {"Sr": 1.32, "La": 1.38, "Sn": -0.45}, "mean_basin_volumes_Å3": {"Sr": 19.5, "La": 24.1, "Sn": 30.7}}, "ground_state": {"method": "r²SCAN", "program": "our DFT code", "energy_above_hull_meV_per_atom": 47, "magnetic_order": "none"}, "notes_on_the_results": {"notes": ["The remaining notes are on the crystal's structure and ground state.", "Another structure of this formula, one from Alexandria in space group P4/mmm, lies 8 meV per atom below the crystal."]}, "run_times": {"this_property": ["Our DFT code, r²SCAN single point with Bader charges (16 atoms, 196 k-points): 20 s on 16 vCPUs (Intel Xeon)."]}}